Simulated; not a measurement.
{"material": "amorphous SiO₂/largely crystalline HfO₂ with an oxide layer of 50% Al and 50% Hg", "family": "dipole layers between amorphous silica and largely crystalline hafnia", "design": {"dopant": "Hg", "codopant": "Al", "share": 50}, "added_cations_1e14_per_cm2": {"Al": 3.63, "Hg": 3.63}, "method": "Learned potentials made this structure. NEP89 quenched the two films, and PET-MAD relaxed them, and then, with every mass set to 25 u, melted the middle of the stack at 5000 K, held it at 3200 K for 4.5 ps, cooled it to 1400 K in 9 ps and then to 100 K, and relaxed it. r²SCAN at 500 eV (PAW, Γ point, dipole correction) then relaxed it for up to 12 steps, towards 0.12 eV/Å. Atoms tagged 0 stayed where the potentials put them, and those tagged 2 moved as one body. The undoped stacks' and crystalline oxides' values were calculated beforehand in the DFT code, with the same PAW files. A threshold shift is the vacuum step of a blank, which is the same stack with a layer of HfO₂, less this stack's.", "check_against_measurements": "This method missed its check: for six elements, differences between mean shifts were 0.32 V off, where 0.25 was allowed and predicting no change gives 0.44. That supports a large change's direction, and not its size. The other quantities are unchecked. Measured with Al alone, in other stacks: +40 mV for each 10¹⁴/cm² (Suarez-Segovia et al., IEEE Electron Device Letters), and +0.12 V for 0.56 nm of its oxide (Zheng et al., IEEE Transactions on Electron Devices, 2022). No measured shift was compared for Hg.", "limits": "There is no silicon channel, gate metal or fixed charge, and the layer was put at the interface by hand. The potentials have no explicit long-range electrostatics. PET-MAD's energies favour large dipoles more than r²SCAN's do, so it probably exaggerates differences between layers. The slab's free faces can set its gap. The melt's height is fixed by an assumed volume for each oxide, which the added thickness mostly repeats.", "note": "This is one small glass. Its step scatters from glass to glass by 0.6 to 1.2 V, depending on the layer, so only the mean of many is a prediction. A state's shares are as the DFT code divides it among the atoms, and another division would give other shares.", "zero_of_the_shifts": "The blank only adds HfO₂ to HfO₂, which should shift nothing, yet its vacuum step lies 0.26 ± 0.05 V from that of the stack with no layer, for an unknown cause. So the zero of these shifts is unsure by about that much, and those from the blank were mostly more negative than the measured ones.", "threshold_shift_of_all_cells_V": {"mean": -0.323, "standard_error": 0.075, "cells": 103, "mean_from_the_stack_with_no_layer": -0.052}, "r2SCAN": {"vacuum_step_hafnia_less_silica_eV": 0.055, "slab_gap_eV": 1.824, "highest_filled_state_shares": {"O": 0.94, "Si": 0.0, "Hf": 0.05, "Hg": 0.0, "Al": 0.0}, "lowest_empty_state_shares": {"O": 0.35, "Si": 0.01, "Hf": 0.02, "Hg": 0.62, "Al": 0.0}, "threshold_shift_V": -0.509, "largest_force_left_eV_per_angstrom": 0.071, "dopants": {"Al": {"effective_coordination_number": 4.29, "oxygen_bond_angstrom": 1.792, "share_of_its_oxygens_on_Si": 0.47, "share_of_its_oxygens_on_Hf": 0.53}, "Hg": {"effective_coordination_number": 2.7, "oxygen_bond_angstrom": 2.299, "share_of_its_oxygens_on_Si": 0.62, "share_of_its_oxygens_on_Hf": 0.46}}, "Si_O_Si_bridges": 42, "oxygens_on_one_Si": 12, "O_O_bonds": 1}, "structure_from_the_learned_potentials": {"cell_angstrom": [10.5, 10.5, 29.0], "elements": "O O Si Si Si O O O Si O O Si O O Si O Si O Si Si O O O O O Si O Si O O O O Si O Si Si O O Si O O O O Si O O O O O O Si O O Si O O O O O O Si O Si O Si Si O O O Si Si O O O O O O O Hf O O Hf O Hf O Hf Hf O Hf O Hf Hf O O Hf O O O Hf O O O O O O Hf O O Hf O O Hf O O Hf O Hf O Hf O Hf Hf Hf O Hf O Hf O O O Hf O O O O O O O O O Hf O O Hf O Hg O Al O O O O Hg Hg Al O O O Al Al O Hg", "tags": "111000111001100110111010000111100000001000100111101011110011111010111000221111211121221112211211222122211221112111112111122122111212121122111112111111111111111111", "positions_angstrom": [[4.993, 8.502, 10.533], [10.403, 3.677, 10.887], [0.294, 5.328, 11.015], [5.177, 0.056, 6.899], [10.236, 8.836, 7.285], [8.065, 0.122, 8.598], [4.759, 2.573, 12.593], [3.191, 10.095, 9.869], [4.758, 2.087, 11.082], [1.141, 4.42, 7.678], [4.697, 5.555, 5.718], [10.372, 2.042, 11.11], [5.98, 3.178, 14.809], [2.021, 5.082, 5.314], [1.091, 3.98, 6.112], [0.321, 8.716, 13.204], [4.255, 8.086, 11.98], [6.965, 6.523, 6.862], [9.1, 10.131, 9.733], [4.914, 4.53, 9.527], [1.057, 5.923, 9.669], [5.476, 10.496, 8.462], [7.943, 6.984, 9.168], [4.266, 1.364, 6.5], [8.49, 2.088, 6.869], [3.159, 6.142, 5.844], [2.283, 10.496, 5.528], [4.816, 9.987, 9.884], [1.11, 0.858, 12.915], [0.962, 1.236, 10.261], [5.63, 5.545, 10.552], [9.384, 10.019, 6.489], [2.674, 8.983, 6.042], [4.204, 9.258, 6.62], [2.622, 1.268, 6.512], [8.585, 3.684, 6.526], [8.774, 4.814, 7.706], [2.877, 6.382, 7.431], [2.402, 0.987, 9.658], [6.706, 0.15, 6.293], [2.934, 7.616, 5.16], [1.292, 8.655, 6.874], [9.149, 1.03, 10.639], [8.154, 0.487, 7.02], [1.854, 2.555, 5.934], [8.592, 8.977, 10.778], [3.31, 4.748, 9.353], [5.425, 0.591, 10.951], [5.48, 3.11, 10.08], [9.471, 7.399, 7.092], [4.714, 2.349, 14.224], [7.084, 4.106, 5.935], [7.202, 7.178, 11.79], [7.005, 4.388, 14.534], [10.486, 1.799, 12.775], [4.817, 6.697, 12.659], [10.009, 3.853, 5.679], [5.543, 4.683, 8.082], [2.687, 7.982, 11.999], [9.451, 6.245, 11.07], [8.362, 7.348, 10.678], [3.327, 2.806, 14.809], [1.002, 10.014, 13.924], [2.164, 1.002, 8.072], [6.114, 5.992, 12.015], [2.068, 5.464, 8.495], [1.064, 5.726, 12.348], [3.273, 2.082, 10.441], [6.82, 5.537, 15.661], [8.352, 6.4, 7.724], [6.032, 5.204, 6.608], [10.206, 9.215, 8.866], [9.323, 3.332, 22.195], [1.817, 10.193, 21.576], [9.521, 1.614, 20.173], [5.115, 0.815, 14.519], [7.474, 9.371, 16.854], [4.74, 3.491, 19.085], [3.259, 8.593, 22.025], [7.615, 3.386, 17.4], [7.494, 4.549, 20.016], [8.757, 8.738, 18.295], [9.901, 8.676, 23.84], [5.87, 3.763, 20.82], [1.847, 1.598, 23.501], [3.028, 1.556, 21.838], [5.668, 10.004, 17.403], [2.847, 8.134, 20.12], [3.278, 1.682, 18.486], [4.077, 3.375, 21.991], [8.634, 1.413, 21.99], [0.509, 0.136, 19.833], [0.036, 8.61, 19.472], [6.758, 4.749, 22.736], [5.928, 10.426, 20.783], [0.154, 10.301, 15.267], [9.714, 7.026, 21.954], [7.16, 7.739, 23.766], [5.885, 6.613, 22.815], [4.781, 8.859, 15.836], [9.828, 10.168, 21.7], [1.452, 3.548, 21.702], [1.928, 8.644, 23.655], [6.756, 1.961, 21.209], [7.605, 9.057, 20.154], [0.574, 6.919, 23.415], [1.671, 6.808, 21.716], [1.795, 1.804, 20.112], [6.135, 7.341, 19.82], [2.458, 5.115, 19.958], [1.84, 5.023, 23.724], [9.797, 3.549, 16.21], [4.957, 5.75, 20.886], [10.115, 3.127, 18.233], [8.381, 1.82, 18.368], [4.384, 0.954, 17.106], [8.667, 5.236, 21.956], [5.262, 9.012, 19.03], [0.866, 3.722, 19.658], [2.357, 3.469, 17.923], [1.201, 7.018, 19.764], [2.971, 5.169, 22.016], [0.459, 3.381, 23.396], [5.491, 6.132, 18.212], [8.33, 8.536, 22.361], [9.843, 1.416, 23.683], [0.63, 6.556, 16.297], [10.332, 5.334, 20.152], [9.068, 1.566, 16.397], [7.327, 10.329, 22.359], [3.761, 5.068, 18.367], [9.864, 5.207, 23.736], [9.825, 8.044, 16.68], [5.344, 8.384, 21.578], [7.381, 6.852, 21.4], [7.845, 6.996, 18.665], [3.889, 6.759, 23.076], [4.255, 0.017, 22.263], [0.904, 4.67, 15.604], [1.619, 0.452, 18.024], [7.428, 5.314, 17.602], [4.27, 1.038, 20.071], [9.678, 0.124, 18.177], [0.635, 10.266, 23.289], [4.86, 9.205, 12.994], [6.989, 9.911, 12.978], [9.349, 5.451, 16.879], [0.32, 0.787, 16.728], [1.746, 7.111, 14.784], [6.732, 4.904, 13.009], [8.503, 3.708, 14.565], [0.968, 2.291, 16.027], [8.274, 1.405, 14.215], [8.709, 9.032, 14.908], [4.193, 9.86, 14.492], [6.75, 0.73, 18.77], [2.524, 9.865, 14.309], [1.816, 6.515, 17.885], [1.455, 7.299, 13.049], [2.278, 3.584, 15.942], [3.579, 4.974, 16.35], [4.178, 6.872, 15.747]]}, "structure_after_r2SCAN": {"cell_angstrom": [10.5, 10.5, 29.0], "elements": "O O Si Si Si O O O Si O O Si O O Si O Si O Si Si O O O O O Si O Si O O O O Si O Si Si O O Si O O O O Si O O O O O O Si O O Si O O O O O O Si O Si O Si Si O O O Si Si O O O O O O O Hf O O Hf O Hf O Hf Hf O Hf O Hf Hf O O Hf O O O Hf O O O O O O Hf O O Hf O O Hf O O Hf O Hf O Hf O Hf Hf Hf O Hf O Hf O O O Hf O O O O O O O O O Hf O O Hf O Hg O Al O O O O Hg Hg Al O O O Al Al O Hg", "tags": "111000111001100110111010000111100000001000100111101011110011111010111000221111211121221112211211222122211221112111112111122122111212121122111112111111111111111111", "positions_angstrom": [[5.03, 8.497, 10.507], [10.419, 3.688, 10.869], [0.299, 5.342, 11.003], [5.177, 0.056, 6.899], [10.236, 8.836, 7.285], [8.065, 0.122, 8.598], [4.794, 2.588, 12.564], [3.199, 10.082, 9.864], [4.781, 2.089, 11.062], [1.141, 4.42, 7.678], [4.697, 5.555, 5.718], [10.382, 2.054, 11.096], [5.984, 3.209, 14.795], [2.021, 5.082, 5.314], [1.091, 3.98, 6.112], [0.368, 8.798, 13.092], [4.297, 8.082, 11.959], [6.965, 6.523, 6.862], [9.104, 10.133, 9.729], [4.912, 4.533, 9.524], [1.053, 5.94, 9.653], [5.476, 10.496, 8.462], [7.94, 6.988, 9.164], [4.266, 1.364, 6.5], [8.49, 2.088, 6.869], [3.159, 6.142, 5.844], [2.283, 10.496, 5.528], [4.824, 9.982, 9.879], [1.166, 0.973, 12.942], [0.985, 1.236, 10.278], [5.63, 5.556, 10.534], [9.384, 10.019, 6.489], [2.674, 8.983, 6.042], [4.204, 9.258, 6.62], [2.622, 1.268, 6.512], [8.585, 3.684, 6.526], [8.774, 4.814, 7.706], [2.877, 6.382, 7.431], [2.414, 0.975, 9.657], [6.706, 0.15, 6.293], [2.934, 7.616, 5.16], [1.292, 8.655, 6.874], [9.164, 1.04, 10.617], [8.154, 0.487, 7.02], [1.854, 2.555, 5.934], [8.582, 8.982, 10.769], [3.306, 4.74, 9.35], [5.437, 0.589, 10.939], [5.495, 3.114, 10.059], [9.471, 7.399, 7.092], [4.754, 2.353, 14.194], [7.084, 4.106, 5.935], [7.21, 7.179, 11.793], [7.043, 4.376, 14.479], [10.474, 1.81, 12.759], [4.831, 6.685, 12.643], [10.009, 3.853, 5.679], [5.543, 4.683, 8.082], [2.729, 7.996, 11.946], [9.448, 6.245, 11.052], [8.36, 7.35, 10.672], [3.348, 2.773, 14.755], [1.058, 10.063, 13.867], [2.164, 1.002, 8.072], [6.126, 5.982, 11.999], [2.068, 5.464, 8.495], [1.072, 5.769, 12.323], [3.301, 2.071, 10.413], [6.89, 5.562, 15.566], [8.352, 6.4, 7.724], [6.032, 5.204, 6.608], [10.206, 9.215, 8.866], [9.355, 3.346, 22.11], [1.849, 10.207, 21.492], [9.598, 1.656, 20.104], [5.201, 0.819, 14.451], [7.508, 9.378, 16.764], [4.743, 3.497, 19.003], [3.292, 8.607, 21.94], [7.679, 3.409, 17.301], [7.515, 4.544, 19.909], [8.777, 8.777, 18.271], [9.934, 8.69, 23.755], [5.897, 3.77, 20.743], [1.88, 1.612, 23.416], [3.061, 1.57, 21.754], [5.707, 10.017, 17.338], [2.867, 8.165, 20.028], [3.34, 1.711, 18.412], [4.109, 3.389, 21.906], [8.667, 1.428, 21.906], [0.568, 0.16, 19.755], [0.066, 8.627, 19.382], [6.791, 4.763, 22.651], [5.955, 10.432, 20.719], [0.209, 10.3, 15.216], [9.746, 7.04, 21.869], [7.193, 7.754, 23.682], [5.917, 6.627, 22.73], [4.803, 8.853, 15.78], [9.86, 10.182, 21.615], [1.485, 3.562, 21.617], [1.961, 8.658, 23.57], [6.805, 1.972, 21.09], [7.643, 9.081, 20.069], [0.606, 6.933, 23.33], [1.703, 6.822, 21.632], [1.856, 1.826, 20.02], [6.157, 7.335, 19.734], [2.484, 5.127, 19.867], [1.872, 5.038, 23.64], [9.836, 3.573, 16.121], [4.989, 5.762, 20.798], [10.159, 3.145, 18.138], [8.422, 1.864, 18.322], [4.387, 0.929, 17.011], [8.7, 5.25, 21.871], [5.308, 9.012, 18.943], [0.896, 3.733, 19.584], [2.394, 3.484, 17.816], [1.24, 7.037, 19.682], [3.004, 5.183, 21.931], [0.492, 3.395, 23.311], [5.527, 6.12, 18.123], [8.362, 8.55, 22.276], [9.876, 1.43, 23.598], [0.669, 6.564, 16.235], [10.366, 5.34, 20.071], [9.102, 1.575, 16.327], [7.36, 10.344, 22.274], [3.778, 5.08, 18.267], [9.896, 5.221, 23.651], [9.858, 8.053, 16.63], [5.377, 8.398, 21.493], [7.411, 6.869, 21.308], [7.877, 7.019, 18.58], [3.922, 6.774, 22.992], [4.288, 0.031, 22.178], [0.95, 4.691, 15.518], [1.658, 0.472, 17.946], [7.471, 5.334, 17.524], [4.327, 1.059, 19.99], [9.708, 0.162, 18.115], [0.668, 10.28, 23.204], [4.93, 9.187, 12.969], [7.022, 9.947, 12.912], [9.388, 5.472, 16.78], [0.362, 0.806, 16.672], [1.742, 7.182, 14.722], [6.758, 4.869, 12.946], [8.523, 3.661, 14.48], [0.989, 2.301, 15.946], [8.322, 1.323, 14.262], [8.787, 8.988, 14.896], [4.252, 9.876, 14.453], [6.803, 0.737, 18.657], [2.594, 9.916, 14.195], [1.865, 6.511, 17.806], [1.479, 7.353, 12.992], [2.304, 3.582, 15.868], [3.629, 4.984, 16.247], [4.21, 6.88, 15.689]]}, "run_times": ["melt and quench of 2 cells with the learned potential PET-MAD, 64 runs (162 atoms): 2,296 to 6,358 s each on 4 vCPUs (AMD EPYC, Intel Xeon).", "r²SCAN relaxation, 126 runs (162 atoms): 115 to 1,462 s each on 16 vCPUs (AMD EPYC, Intel Xeon).", "HSE06 single point, 4 runs (162 atoms): 617 to 666 s each on 16 vCPUs (AMD EPYC)."]}